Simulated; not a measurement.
{"material": "amorphous Al₂O₃", "defect": "Ca in place of Al", "method": "These results are calculated by density functional theory, in the hybrid HSE06 unless a key names another functional. The film is modelled by 6 periodic cells, with no surface, which were chosen from 8 for a low energy and a wide gap. First the learned potential PET-MAD-S 1.6 quenched them from the melt at about 60 K/ps, with springs to keep hot anions from pairing. r²SCAN then aged each by keeping whichever of over 100 local disturbances lowered it, and r²SCAN+rVV10 relaxed it to zero stress. Plain r²SCAN then relaxed its atoms once more. Each site is a random Al atom of a cell. The film only relaxes about the defect, and isn't melted or annealed with it, so an impurity that was there during growth may be bonded otherwise. Our plane-wave PAW DFT code relaxed each charge at fixed volume and spin, first in r²SCAN (500 eV) from distorted starts and from the neighbouring charges' structures, and then in HSE06 (450 eV) from the best of those, at the k-point (¼, ¼, ¼), with Γ too for the band edges. Spin–orbit coupling and zero-point motion are left out. Charged cells have Kumagai and Oba's correction, and vertical levels that of Gake et al., both in our own code, with the film's dielectric constants from perturbation theory in r²SCAN, at Γ in one to three of its cells.", "known_error": "In our tests, mostly on vacancies, H and main-group guests in oxides and nitrides, a site's thermodynamic level in HSE06 moved by 0.05 eV in VASP at the same structures (root mean square), by 0.2 in a cell four times as large, and by 0.2 with 60% more starts, which moved a mean of six sites by 0.1. Most hardly moved, and a few by 1 eV or more. Those starts moved HSE06's vertical levels by 0.4 eV, and formation energies in both HSE06 and r²SCAN by 0.2, apart from two sites in Si₃N₄. Where we compared them, HSE06's gaps of such cells lay from about 1.5 eV under measured ones (SiO₂ and AlN) to about 1 over (Nb₂O₅), so whether a level near an edge is in a real film's gap isn't settled.", "check_against_measurements": "In HSE06, eleven vertical levels in amorphous oxides were 0.9 eV from measured absorption, photoemission and detrapping energies (root mean square), which misses our bar of 0.6, though an absorption also has the attraction that these leave out. The error in a change was 1.2 eV, against 2.1 for predicting none. HSE06's thermodynamic levels in two silicate glasses failed against redox potentials in melts: under 80% of pairs were in order, and changes were worse than predicting none. A melt compensates each charge and these cells don't, and the errors follow the defect's charge, by about 1 eV for each unit.", "definitions": "A level is the Fermi level at which two relaxed charges are equal in energy, whatever barrier lies between them. A vertical level keeps the atoms of its first charge, and has no attraction between electron and hole. Each method's edges are its own highest filled and lowest empty levels of the same cell with nothing added. They can be tail states, and they and the film's own traps can lie on the miscoordinated atoms that a fast quench leaves. U is the level at which a charge gains an electron less that at which it loses one. It is given only at sites where every carrier is on or beside the defect, and the spin on the Ca changes in both steps with no bond between anions made or broken, so its mean needn't be the difference of the mean levels. A carrier counts as spread if under about half of it lies in a sphere of 15 atoms' volume. So small a cell can't hold a shallow, hydrogen-like state. A state with no unpaired electron is spin-restricted. Each method has its own state of each charge, which is the lowest that it found, except that one with a spread carrier has to be 0.7 eV lower to count, and one with a carrier trapped elsewhere 0.5 eV. Charges that weren't tried can be lower, as the film itself can trap further carriers. A bond is any contact within 0.45 Å of the covalent radii's sum that no third atom bridges at over 80°. Formation energies have the Fermi level at the method's own valence edge, and exchange atoms with fcc Ca and fcc Al. They leave out what the glass itself gained, where undoing the defect shows a gain. If the Ca held all the change, its formal valence would be the charge plus 3. An atom's spin or share is that in its Voronoi cell.", "charges_tried": ["0", "−1"], "site": "5 of 6", "place_angstrom": [3.12, 3.59, 9.37], "bonds_of_the_Al_that_was_there_in_r2scan": "O at 1.73, O at 1.77, O at 1.79, O at 1.81 Å", "the_host_cells_atoms_by_number_of_bonds_in_r2scan": {"Al": {"4": 24, "5": 18, "6": 2}, "O": {"2": 4, "3": 58, "4": 4}}, "structure_before_relaxing_made_from_the_r2scan_host": {"lattice_angstrom": [[10.76, 0.053, -0.124], [0.053, 10.451, 0.085], [-0.123, 0.085, 10.452]], "positions_angstrom": {"Al1": [5.57, 2.21, 2.63], "Al2": [6.56, 7.58, 10.44], "Al3": [8.26, 2.24, 7.97], "Al4": [1.29, 0.27, 4.81], "Al5": [3.82, 8.8, 1.04], "Al6": [1.55, 2.89, 6.32], "Al7": [9.18, 9.46, 0.87], "Al8": [4.74, 8.93, 8.48], "Al9": [1.46, 7.59, 5.53], "Al10": [5.71, 5.03, 8.74], "Al11": [4.79, 2.95, 6.31], "Al12": [0.52, 2.79, 3.82], "Al13": [7.01, 4.79, 1.19], "Al14": [9.42, 7.19, 7.05], "Al15": [5.37, 8.27, 4.06], "Al16": [2.75, 3.85, 2.06], "Al17": [10.48, 10.25, 8.64], "Al18": [10.44, 5.08, 5.86], "Al19": [2.83, 6.94, 2.74], "Al20": [4.54, 10.47, 5.92], "Al21": [7.46, 10.22, 8.78], "Al22": [10.41, 4.63, 1.31], "Al23": [8.62, 9.51, 6.16], "Al24": [3.4, 6.16, 10.21], "Al25": [3.14, 4.82, 4.74], "Al26": [5.78, 2.25, 10.0], "Al27": [2.93, 1.21, 8.31], "Al28": [8.92, 5.18, 9.27], "Al29": [6.13, 7.31, 6.44], "Al30": [8.54, 0.95, 3.16], "Al31": [6.01, 5.14, 3.85], "Al32": [3.06, 6.56, 7.48], "Al33": [6.32, 10.14, 1.97], "Al34": [1.05, 0.19, 1.58], "Al35": [1.97, 8.87, 8.66], "Al36": [7.49, 4.44, 6.65], "Al37": [0.41, 7.01, 9.93], "Al38": [7.26, 1.35, 5.45], "Al39": [3.32, 0.72, 3.01], "Al40": [8.61, 3.69, 3.66], "Al41": [7.81, 7.52, 2.64], "Al42": [0.09, 2.44, 9.64], "Al43": [0.0, 8.19, 3.4], "O44": [5.49, 1.46, 5.67], "O45": [1.37, 1.04, 3.14], "O46": [6.76, 8.82, 3.2], "O47": [6.01, 1.39, 1.1], "O48": [0.59, 1.65, 5.54], "O49": [2.71, 6.13, 5.79], "O50": [1.42, 7.17, 3.69], "O51": [3.29, 5.27, 3.04], "O52": [8.05, 2.66, 6.27], "O53": [7.42, 4.56, 4.71], "O54": [8.45, 0.11, 4.7], "O55": [7.04, 1.45, 9.08], "O56": [8.14, 3.91, 8.41], "O57": [0.55, 8.76, 9.71], "O58": [2.18, 8.19, 7.05], "O59": [5.66, 6.67, 4.78], "O60": [8.12, 8.06, 0.96], "O61": [2.06, 6.72, 9.09], "O62": [5.58, 8.93, 0.88], "O63": [3.78, 5.03, 8.49], "O64": [10.69, 9.37, 1.88], "O65": [9.83, 6.63, 8.74], "O66": [9.94, 9.14, 7.24], "O67": [5.09, 0.41, 3.1], "O68": [5.96, 3.98, 10.24], "O69": [1.73, 2.61, 9.02], "O70": [7.2, 2.04, 3.66], "O71": [0.63, 9.15, 4.82], "O72": [3.06, 0.19, 4.79], "O73": [4.6, 7.49, 7.51], "O74": [3.69, 2.42, 2.53], "O75": [8.96, 9.92, 9.63], "O76": [0.31, 1.04, 0.32], "O77": [3.44, 9.02, 9.66], "O78": [9.87, 1.58, 8.32], "O79": [6.56, 5.89, 7.41], "O80": [1.49, 0.12, 8.21], "O81": [6.68, 6.2, 2.35], "O82": [2.82, 10.17, 1.64], "O83": [3.09, 4.43, 0.42], "O84": [3.17, 2.38, 6.88], "O85": [5.46, 9.03, 5.64], "O86": [3.96, 8.22, 3.06], "O87": [7.87, 7.94, 6.38], "O88": [8.11, 0.08, 1.75], "O89": [8.69, 4.37, 1.95], "O90": [10.12, 4.03, 10.1], "O91": [0.2, 6.18, 1.0], "O92": [7.58, 5.92, 10.23], "O93": [5.14, 6.53, 10.01], "O94": [4.21, 10.43, 7.67], "O95": [2.98, 7.2, 1.03], "O96": [8.94, 5.47, 6.64], "O97": [10.19, 4.22, 4.36], "O98": [4.72, 4.14, 5.0], "O99": [0.75, 4.2, 7.04], "O100": [7.59, 0.22, 7.0], "O101": [0.03, 6.78, 6.06], "O102": [9.26, 7.51, 3.5], "O103": [5.93, 3.94, 2.46], "O104": [5.82, 3.59, 7.51], "O105": [4.11, 2.1, 9.4], "O106": [0.99, 3.67, 2.22], "O107": [6.44, 8.82, 8.99], "O108": [2.01, 3.51, 4.68], "O109": [9.7, 2.19, 3.15], "Ca110": [3.12, 3.59, 9.37]}}, "gap_in_hse06_ev": 5.31, "gap_in_r2scan_ev": 4.22, "levels": [{"charges": "0/−1", "above_valence_edge_in_hse06_ev": 1.06, "below_conduction_edge_in_hse06_ev": 4.26, "above_valence_edge_in_r2scan_ev": 0.29, "notes_on_hse06": ["Here a carrier lies mainly on the film's atoms beyond the defect's first neighbours at charge 0, in a trap that the film has anyway or that the defect made."]}], "states_in_hse06": [{"charge": "0", "unpaired_electrons": 1, "carriers": "some trapped elsewhere in the film", "lowest_of_the_charges_tried_at_fermi_levels": "below 1.06 eV", "formation_energy_in_r2scan_ev": 2.41, "bonds_of_the_added_Ca": "O at 2.18, O at 2.24, O at 2.26, O at 2.30, O at 2.44, O at 2.73 Å", "atoms_with_most_spin": [{"atom": "O105", "spin": 0.84, "from_the_added_atom_angstrom": 3.9, "bonds": "Al at 1.84, Al at 1.89 Å"}], "other_minima": [{"uncorrected_energy_over_this_in_hse06_ev": 0.11, "unpaired_electrons": 1}], "unpaired_electrons_tried_in_either_method": [1], "starts": {"HSE06": 4, "r²SCAN": 12}, "largest_force_ev_per_angstrom": 0.035, "relaxed_positions_of_atoms_that_moved_over_0.15_angstrom": {"Al7": [9.29, 9.68, 0.81], "Al10": [5.55, 4.99, 8.81], "Al11": [4.66, 2.88, 6.63], "Al17": [10.42, 10.14, 8.5], "Al26": [5.74, 2.37, 9.83], "Al27": [2.71, 1.14, 8.49], "Al31": [6.17, 5.28, 3.78], "Al32": [3.29, 6.66, 7.34], "Al35": [1.91, 8.72, 8.7], "Al36": [7.61, 4.49, 6.56], "Al37": [0.29, 7.05, 10.03], "Al41": [7.88, 7.66, 2.59], "Al42": [-0.06, 2.17, 9.86], "O44": [5.41, 1.49, 5.79], "O52": [7.87, 2.68, 6.33], "O60": [8.19, 8.21, 0.93], "O61": [1.89, 6.74, 9.2], "O63": [3.77, 5.35, 8.43], "O69": [1.64, 2.2, 9.5], "O73": [4.76, 7.61, 7.45], "O76": [-0.15, 0.79, 0.57], "O79": [6.4, 5.62, 7.29], "O80": [1.39, -0.04, 8.15], "O83": [3.05, 4.6, 0.44], "O84": [2.98, 2.35, 7.11], "O98": [4.69, 4.09, 5.37], "O104": [5.41, 3.25, 8.14], "O105": [4.21, 1.3, 9.54], "Ca110": [1.79, 4.31, 8.98]}}, {"charge": "−1", "unpaired_electrons": 0, "lowest_of_the_charges_tried_at_fermi_levels": "above 1.06 eV", "formation_energy_in_r2scan_ev": 2.7, "correction_included_in_hse06_ev": 0.16, "bonds_of_the_added_Ca": "O at 2.18, O at 2.18, O at 2.21, O at 2.22, O at 2.61, O at 2.68 Å", "unpaired_electrons_tried_in_either_method": [0], "starts": {"HSE06": 1, "r²SCAN": 8}, "largest_force_ev_per_angstrom": 0.028, "relaxed_positions_of_atoms_that_moved_over_0.15_angstrom": {"Al2": [6.7, 7.42, 10.41], "Al3": [8.05, 2.15, 7.96], "Al6": [1.42, 2.6, 6.91], "Al8": [4.87, 8.71, 8.85], "Al10": [5.95, 4.85, 8.67], "Al11": [4.64, 2.74, 6.59], "Al13": [6.84, 4.66, 1.33], "Al14": [9.57, 7.25, 7.09], "Al15": [5.48, 8.24, 3.9], "Al16": [2.68, 3.92, 2.33], "Al18": [10.66, 5.09, 5.77], "Al20": [4.59, 10.31, 5.96], "Al22": [10.27, 4.61, 1.21], "Al25": [2.85, 4.72, 5.01], "Al26": [5.63, 2.24, 9.95], "Al27": [3.19, 0.65, 8.52], "Al28": [8.84, 5.18, 8.95], "Al31": [5.71, 4.92, 4.27], "Al32": [3.26, 6.68, 7.5], "Al33": [6.34, 10.31, 1.88], "Al36": [7.71, 4.43, 6.46], "Al41": [7.89, 7.52, 2.42], "Al42": [-0.16, 2.46, 9.63], "O46": [6.79, 8.79, 2.94], "O47": [6.19, 1.63, 1.15], "O49": [2.85, 6.31, 5.8], "O51": [3.41, 5.36, 3.32], "O52": [7.89, 2.62, 6.26], "O56": [7.82, 3.87, 8.32], "O59": [5.76, 6.65, 4.64], "O60": [8.3, 8.06, 0.78], "O62": [5.47, 9.46, 0.68], "O63": [4.04, 5.44, 8.65], "O68": [5.89, 4.02, 10.38], "O69": [1.11, 2.96, 8.6], "O73": [4.79, 7.57, 7.46], "O77": [3.3, 9.29, 9.61], "O78": [9.7, 1.58, 8.27], "O79": [6.43, 5.55, 7.01], "O81": [6.75, 6.38, 1.65], "O83": [3.08, 4.7, 0.73], "O84": [3.1, 2.05, 7.13], "O85": [5.62, 8.99, 5.47], "O86": [4.08, 8.22, 2.92], "O87": [7.94, 7.79, 6.4], "O90": [9.81, 4.04, 10.02], "O91": [0.04, 6.16, 1.0], "O92": [7.31, 5.96, 9.54], "O93": [4.87, 7.29, 10.17], "O94": [4.5, 10.19, 7.71], "O95": [2.77, 7.35, 1.05], "O96": [9.25, 5.25, 6.85], "O98": [4.53, 4.05, 5.38], "O99": [1.43, 4.29, 6.34], "O103": [5.85, 4.05, 2.71], "O104": [5.34, 3.22, 8.09], "O105": [3.97, 1.61, 9.74], "O106": [0.82, 3.63, 2.06], "O107": [6.64, 8.69, 9.03], "O108": [2.12, 3.45, 4.08]}}]}